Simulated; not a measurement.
{"formula": "LiAgMnCl4", "space_group": "Imma", "property": "magnetic ground state among collinear orders", "method": {"name": "r²SCAN+U (U = 1.7 eV on Mn)", "program": "dft", "known_error": "On oxides and halides with a U in our tests, it told rightly whether a magnet has a net moment or is an antiferromagnet in 158 of 184, missed measured ordered moments by 0.3 μB on average, and gave an order to 10 of 11 that really have none. Its competing phases and elements may have used any of our builds. Put on one zero, their energies agreed within 0.13 meV per atom in nine of ten, but about one magnetic run in fifty ended in another state."}, "notes": ["The moments are spins alone, and a site's is that within a sphere whose radius is about 0.4 of its atom's shortest bond.", "A label such as Cl2 counts that element's sites, in the structure's order.", "In our tests on five chlorides and bromides, the gap in r²SCAN with a U was up to 1.5 eV too narrow."], "caution": "Some of these results are doubtful; see the notes after them.", "structure": {"cell": {"a": 7.488, "b": 7.722, "c": 10.839}, "sites": [["Li", "4c", 0.25, 0.25, 0.25], ["Ag", "4e", 0, 0.25, 0.6477], ["Mn", "4a", 0, 0, 0], ["Cl", "8h", 0, 0.0288, 0.2306], ["Cl", "8i", 0.23, 0.25, 0.0041]], "relaxed_in": "r²SCAN+U (U = 1.7 eV on Mn)", "starting_structure": "a calculated one from the Alexandria database"}, "values": {"magnetic_order": "antiferromagnetic", "kind_of_order_is_decided_in_this_method": true, "net_moment_μB_per_formula_unit": 0.0, "site_moments_μB": {"Mn": [4.49, -4.49], "Cl2": [0.04, -0.04]}, "list_of_orders": [{"order": "the ground state's order (spins opposed in none of the Mn–Mn pairs at 3.86 Å, all at 6.59 Å and none at 7.49 Å)", "energy_meV_per_magnetic_atom": -0.8}, {"order": "spins opposed in none of the Mn–Mn pairs at 3.86 Å, half at 6.59 Å and all at 7.49 Å", "energy_meV_per_magnetic_atom": -0.7}, {"order": "spins opposed in half of the Mn–Mn pairs at 3.86 Å, half at 6.59 Å and all at 7.49 Å", "energy_meV_per_magnetic_atom": -0.3}, {"order": "spins opposed in half of the Mn–Mn pairs at 3.86 Å, half at 6.59 Å and none at 7.49 Å", "energy_meV_per_magnetic_atom": -0.1}, {"order": "parallel spins", "energy_meV_per_magnetic_atom": 0}, {"order": "spins opposed in all of the Mn–Mn pairs at 3.86 Å, none at 6.59 Å and none at 7.49 Å", "energy_meV_per_magnetic_atom": 0.4}]}, "ground_state": {"method": "r²SCAN+U", "program": "dft", "energy_above_hull_meV_per_atom": 10}, "notes_on_the_results": {"notes": ["By their coarse meshes of k-points, the list's energies can be several meV off.", "Spins are parallel out to 3.86 Å, and opposed in all of the Mn–Mn pairs at 6.59 Å and in none at 7.49 Å. The spins form alternating (001) layers, 5.4 Å apart.", "This is the lowest state found from eight collinear starts. The list's distances and energies, per Mn, are from rougher runs with fewer k-points, on the structure relaxed from parallel spins. With the full k-points, and relaxed only where that promised a gain, this state lies 0.8 meV per Mn below parallel spins. Relaxing this order promised next to no gain, so its structure is the one to which the parallel start relaxed. The list leaves out further states, from +0.7 up."]}}